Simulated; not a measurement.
{"title": "Cl₂ breaking the Si–Ge back bond of (*Ge)(*GeCl)(*Si)SiCl, on Si₀.₅Ge₀.₅(100)-(2×1), with one Cl on each dimer atom", "sort": "cleavage of a back bond", "process": "chemical etching, by neutral molecules or atoms in a vacuum, with no ions, light or solvent", "equation": "(*Ge)(*GeCl)(*Si)SiCl + Cl₂(g) → (*GeCl)(*Si)SiCl₂ + *GeCl", "notation": "A star marks an atom that is bound to the rest of the solid, a dot a dangling bond, and (g) one molecule or atom in the gas.", "surface": "Si₀.₅Ge₀.₅(100)-(2×1), with one Cl on each dimer atom.", "molecules": ["Cl₂, chlorine"], "series": [{"series": "A molecule breaks one of a surface atom's bonds (the proton's relay: none; the surface: Si₀.₅Ge₀.₅(100)-(2×1), with one Cl on each dimer atom; the site: 1; the bond: to *Ge (a back bond); the atom's end groups: Cl; the atom's bonds to the solid: 3)", "what_changes": "the etchant", "here": "Cl₂"}, {"series": "A molecule breaks one of a surface atom's bonds (the etchant: Cl₂; the proton's relay: none; the surface: Si₀.₅Ge₀.₅(100)-(2×1), with one Cl on each dimer atom; the site: 1; the atom's end groups: Cl; the atom's bonds to the solid: 3; the kind of bond: one to the solid)", "what_changes": "the bond", "here": "to *Ge (a back bond)"}, {"series": "A molecule breaks one of a surface atom's bonds (the etchant: Cl₂; the proton's relay: none; the atom's end groups: Cl; the atom's bonds to the solid: 3; the kind of bond: one to the solid)", "what_changes": "the surface and its site, and where an atom has unlike bonds the one that breaks", "here": "Si₀.₅Ge₀.₅(100)-(2×1), with one Cl on each dimer atom; site 1; (*Ge)(*GeCl)(*Si)SiCl; bond to *Ge (a back bond)"}, {"series": "A molecule breaks one of a surface atom's bonds (the etchant: Cl₂; the proton's relay: none; the surface: Si₀.₅Ge₀.₅(100)-(2×1), with one Cl on each dimer atom; the site: 1; the atom's end groups at first: Cl; the kind of bond: one to the solid; the earlier steps' gas: Cl₂)", "what_changes": "the number of earlier steps on that atom, and where an atom has unlike bonds the one that breaks", "here": "0, (*Ge)(*GeCl)(*Si)SiCl, bond to *Ge (a back bond)"}, {"series": "A molecule breaks one of a surface atom's bonds (the etchant: X₂; the proton's relay: none; the surface: Si₀.₅Ge₀.₅(100)-(2×1), with one X on each dimer atom; the site: atom 49, (*Ge)(*GeX)(*Si)SiX; the bond: to *Ge (a back bond); the atom's end groups: X; the atom's bonds to the solid: 3)", "what_changes": "the halogen X", "here": "Cl"}], "method": {"slab": "The slab was cut from the bulk crystal, with 7 atomic layers and an H-capped back. The lowest 2 layers and their H are held. For this record DFT relaxed all but the 32 held atoms of the slab's 80 (Ge₂₈Si₂₈H₁₆Cl₈), in a periodic cell of 11.07 by 11.07 Å at 90° (1.22 nm²) that is 27.5 Å high.", "dft": "Plane-wave PAW DFT, with a cutoff of 510 eV (around which the plane waves fade out), a 2×2 mesh of k-points shifted from Γ by 0.5 and 0.5 of a step, Gaussian smearing of 0.01 eV and a dipole correction. Each gas is one molecule in a box, at the same cutoff. Structures were converged on r²SCAN+rVV10's own forces, to 0.03 eV/Å unless a doubt says otherwise, by our optimiser, in which a learned potential only chooses the next point. Each energy is then a single point with a search for lower electronic states, magnetic ones included. The values in HSE06-D3(BJ), rev-vdW-DF2, RPBE and ωB97M-V are such single points on r²SCAN+rVV10's structures, and not those methods' own minima or saddles. RPBE has no dispersion term, so can put a state that dispersion binds, as it does a large adsorbed molecule, far too high.", "search": "Paths were searched with the potential PET-MAD (PET-MAD-S 1.6, learned from r²SCAN without spin), with D3(BJ) added. From 1 choice of reacting atoms it relaxed 103 poses with the bonds half made, tried to climb from 12 of them to saddles, and drove the bonds from 26 other starts, and found 11 paths, repeats included. 2 of the lowest paths were then tried in DFT. A path, or another reaction altogether, may exist. Beside those counts, a second search from 24 new starts, with another learned potential, offered DFT no further path. Paths that begin after some other reaction were refused. That was so for 8 of the first search's tries, so another reaction may come first. Products with no other broken bond were also sought from every side of the bond. In a further try DFT started again from 2 saddles of earlier searches, with the product at any like bond now counting. Of 2 starts, none gave the step's new bonds with no other change, and 2 took the etchant to another atom or bond.", "zero_point_terms": "They are harmonic, from the vibrations of 10 atoms at and around the reacting bonds, with all the others held.", "warnings": "The optimiser's points go through the program's interface for dynamics, which can warn of a trajectory's energy whenever the search jumps to an unrelated structure. A real change of electronic state at a given structure shows against its single point, and is then listed as a doubt."}, "known_errors": ["Where 17 saddles from the same search were set against experiments, mostly for small molecules on silicon and metals, r²SCAN+rVV10's energy from the gas was off by 0.38 eV on average (70% of their mean size), and too low in 16. Against seven measured activation energies of eliminations from silanes, halodisilanes and germanes in the gas, r²SCAN+rVV10 with zero-point terms was off by 0.18 eV on average (8%), and missed our mark on the changes between like reactions (0.28 eV off, or about 100% of their mean size). On those molecules ωB97M-V (7%) and CCSD(T) (5%) met our marks. The highest step of one atom's removal didn't predict the measured activation energies of eight whole etches of Si and SiO₂, and missed our mark. Three of those, all by halogens or their atoms, had a stage for which no path to a stable product was found, and the other five were off by 0.8 eV on average (about 80%).", "In a random 44 steps with a whole barrier, a harder search from another seed moved that by a mean 0.04 eV (3%), and lowered no highest saddle by over 0.05 eV, but in two it found only a barrier 0.3 or 0.5 eV (5 or 48%) higher. Of eight with a partial or stray path, it lowered one by 1.05 eV (75% of those barriers' mean). Of 11 with no barrier, it gave a saddle in one. ", "Energies are electronic ones, extrapolated to no smearing, with no zero-point, thermal or entropy terms and no spin–orbit coupling. They hold for this slab and coverage, and the slab's size wasn't varied for this case."], "doubts": ["In this step both of the molecule's halves form new bonds. A step in which one atom is taken and the rest escapes as a radical wasn't searched, and may be easier.", "The alloy is one random arrangement, with each layer half Ge and every dimer Si–Ge, whereas Ge gathers at a real face."], "reacting_bonds": {"mechanism_searched": "The reacting Si atom gains Cl, and the Ge atom from which it parts gains Cl.", "where_the_product's_search_began": "directly", "bonds_to_form": ["Si49–Cl81", "Ge41–Cl82"], "bonds_to_break": ["Cl81–Cl82", "Si49–Ge41"]}, "outcome": "No path for this step was found, so the barrier is unknown. The search ended thus: “A fragment took another site first.” The product is the lowest that a separate search with the potential found, relaxed by DFT.", "values": [{"quantity": "barrier", "definition": "No path was found.", "eV": null}, {"quantity": "adsorption energy", "definition": "The energy of the adsorbed complex less that of the reactants apart. It's negative where the gas binds, before it reacts. Only places near the reacting sites were searched.", "eV": {"r²SCAN+rVV10": -0.21, "HSE06-D3(BJ)": -0.21, "rev-vdW-DF2": -0.19, "RPBE": 0.12, "ωB97M-V": -0.19}, "agreement": "The slab's 4 methods with dispersion agree on the sign, and span 0.02 eV, or 10% of r²SCAN+rVV10's value. RPBE, without dispersion, has the opposite sign to r²SCAN+rVV10.", "zero_point_term_to_add_eV": {"r²SCAN+rVV10": 0.01}}, {"quantity": "reaction energy", "definition": "The energy of the surface after the step less that of the reactants apart. It's negative where the step releases energy.", "eV": {"r²SCAN+rVV10": -1.56, "HSE06-D3(BJ)": -1.41, "rev-vdW-DF2": -1.4, "RPBE": -0.09, "ωB97M-V": -1.65}, "agreement": "The slab's 4 methods with dispersion agree on the sign, and span 0.25 eV, or 16% of r²SCAN+rVV10's value. RPBE, without dispersion, has the same sign as r²SCAN+rVV10.", "zero_point_term_to_add_eV": {"r²SCAN+rVV10": 0.04}}], "states": {"about": "All of these are r²SCAN+rVV10's, unless a key names another method. An atom's number is its place in the cell, and a bonded neighbour is any atom within about 1.3 times the sum of the covalent radii, which at a saddle can be a mere contact. Energies count from the surface before the step, with any arriving gas far away. Bader's charges are left out where their basins were doubtful, and on a slab with covalent bonds between like atoms, where their signs can mislead. Löwdin's are on another scale, and are too positive by the electrons that their orbitals miss, as their mean shows. A slab's gap and edges are those of the whole thin slab at its k-points, surface states and underside included, so they aren't the material's own. Those points omit Γ, so they can overstate even the slab's gap, and serve only to compare states. Where a molecule has no bound empty level, its LUMO is a state of its box. The dipole is the whole cell's, and is positive where its positive end is on top.", "in_order": [{"state": "the surface before the step", "is": "a minimum", "lengths_Å": {"Si49–Ge41": 2.39}, "bonded_neighbours_Å": {"Ge41": "Si49 2.39, Ge36 2.44, Ge33 2.44, Ge56 2.44", "Si49": "Cl73 2.05, Si42 2.36, Ge41 2.39, Ge52 2.47"}, "loewdin_charges_e": {"Ge41": -0.03, "Si49": 0.42, "mean of all atoms": 0.04}, "gap_eV": {"r²SCAN+rVV10": 1.48, "HSE06-D3(BJ)": 1.89}, "band_edges_from_the_vacuum_eV": {"r²SCAN+rVV10": {"highest_filled": -6.31, "lowest_empty": -4.83}, "HSE06-D3(BJ)": {"highest_filled": -6.61, "lowest_empty": -4.71}}, "dipole_e_Å": -0.9}, {"state": "the arriving gas", "is": "a molecule of Cl₂", "lengths_Å": {"Cl81–Cl82": 1.99}, "bonded_neighbours_Å": {"Cl81": "Cl82 1.99", "Cl82": "Cl81 1.99"}, "loewdin_charges_e": {"Cl81": 0.05, "Cl82": 0.05, "mean of all atoms": 0.05}, "homo_lumo_gap_eV": {"r²SCAN+rVV10": 3.47, "HSE06-D3(BJ)": 4.75}}, {"state": "the adsorbed complex", "is": "a minimum off the path, the lowest that was found with the gas whole, which may lie at another site", "energy_eV": -0.21, "lengths_Å": {"Cl81–Cl82": 2.0, "Cl81–Cl76": 3.09, "Cl81–Cl75": 3.63}, "bonded_neighbours_Å": {"Cl75": "Si51 2.04", "Cl76": "Ge52 2.17", "Cl81": "Cl82 2.00", "Cl82": "Cl81 2.00"}, "loewdin_charges_e": {"Cl75": -0.16, "Cl76": -0.21, "Cl81": 0.04, "Cl82": 0.02, "mean of all atoms": 0.04}, "gap_eV": {"r²SCAN+rVV10": 1.48, "HSE06-D3(BJ)": 1.89}, "dipole_e_Å": -0.97}, {"state": "the surface after the step", "is": "a minimum", "energy_eV": -1.56, "lengths_Å": {"Si49–Cl81": 2.08, "Ge41–Cl82": 2.25, "Cl81–Cl82": 3.08, "Si49–Ge41": 3.81}, "bonded_neighbours_Å": {"Ge41": "Cl82 2.25, Ge33 2.40, Ge56 2.45, Ge36 2.50", "Si49": "Cl73 2.05, Cl81 2.08, Ge52 2.38, Si42 2.53", "Cl81": "Si49 2.08", "Cl82": "Ge41 2.25"}, "loewdin_charges_e": {"Ge41": 0.24, "Si49": 0.66, "Cl81": -0.18, "Cl82": -0.21, "mean of all atoms": 0.04}, "gap_eV": {"r²SCAN+rVV10": 1.62, "HSE06-D3(BJ)": 2.04}, "band_edges_from_the_vacuum_eV": {"r²SCAN+rVV10": {"highest_filled": -6.31, "lowest_empty": -4.69}, "HSE06-D3(BJ)": {"highest_filled": -6.6, "lowest_empty": -4.56}}, "dipole_e_Å": -0.89}]}, "structures": {"about": "Positions in Å of the reacting groups and the atoms that hold them, with the vacuum along +z. The minima and saddles are r²SCAN+rVV10's. The slab is periodic in its plane, so two bonded atoms may be printed a cell apart.", "the surface before the step": "Ge33 2.73 5.49 12.59; Ge36 5.54 2.77 12.37; Ge41 4.22 4.10 13.93; Si42 6.97 6.85 13.85; Si49 6.04 5.09 15.12; Ge52 7.76 3.32 15.13; Ge56 3.27 2.18 15.11; Cl73 5.55 5.62 17.04", "the surface after the step": "Ge33 2.57 5.49 12.39; Ge36 5.57 2.91 12.50; Ge41 3.86 4.10 13.86; Si42 7.03 6.67 14.11; Si49 6.94 4.94 15.95; Ge52 8.21 3.09 15.16; Ge56 3.17 2.13 15.14; Cl73 7.97 5.73 17.53; Cl81 5.50 3.85 16.97; Cl82 4.07 5.91 15.19"}, "run_times": ["search for the step's paths with the learned potential PET-MAD and D3(BJ), 2 runs (82 atoms): 1,251 to 4,108 s each on 16 vCPUs (AMD EPYC, Intel Xeon).", "starts for a second search with the learned potential PET-MAD and D3(BJ), 2 runs (82 atoms): 252 to 305 s each on 8 vCPUs (AMD EPYC).", "searches for saddles and their ends with a learned potential, and not DFT, 2 runs (82 atoms): 139 to 190 s each on one shared H100.", "r²SCAN+rVV10 relaxation, with the learned potential PET-MAD choosing the steps, 8 runs (80 to 82 atoms): 54 to 163 s each on 16 vCPUs (AMD EPYC, AMD EPYC 9755, Intel Xeon, Intel Xeon 6975P-C).", "r²SCAN+rVV10 single point, with a search for lower electronic states, 11 runs (80 to 82 atoms): 97 to 337 s each on 16 vCPUs (AMD EPYC, Intel Xeon).", "r²SCAN+rVV10 relaxation of a molecule in the DFT code, with the learned potential PET-MAD choosing the steps (2 atoms): 10 s on 8 vCPUs (AMD EPYC).", "r²SCAN+rVV10 single point of a molecule in the DFT code, with a search for lower electronic states (2 atoms): 13 s on 8 vCPUs (AMD EPYC).", "r²SCAN+rVV10 search for saddles and their ends in the DFT code, with the learned potential PET-MAD choosing the steps, 2 runs (82 atoms): 2,469 to 14,914 s each on 16 vCPUs (AMD EPYC, AMD EPYC 9755).", "search for the lowest product with the learned potential PET-MAD and D3(BJ) (82 atoms): 265 s on 16 vCPUs (AMD EPYC).", "rev-vdW-DF2 single point of a molecule in the DFT code, with a search for lower electronic states (2 atoms): 9 s on 8 vCPUs (AMD EPYC).", "RPBE single point of a molecule in the DFT code, with a search for lower electronic states (2 atoms): 5 s on 8 vCPUs (AMD EPYC).", "HSE06-D3(BJ) single point of a molecule in the DFT code, with a search for lower electronic states (2 atoms): 9 s on 8 vCPUs (AMD EPYC).", "ωB97M-V single point of a molecule in the DFT code, with a search for lower electronic states (2 atoms): 19 s on 8 vCPUs (AMD EPYC).", "rev-vdW-DF2 single point, with a search for lower electronic states, 3 runs (80 to 82 atoms): 69 to 228 s each on 16 vCPUs (AMD EPYC, Intel Xeon).", "RPBE single point, with a search for lower electronic states, 3 runs (80 to 82 atoms): 45 to 98 s each on 16 vCPUs (AMD EPYC).", "HSE06-D3(BJ) single point, with a search for lower electronic states (80 atoms): 18 s on one H200.", "ωB97M-V single point, with a search for lower electronic states (80 atoms): 41 s on one H200.", "HSE06-D3(BJ) single point, with a search for lower electronic states (82 atoms): 18 s on one H100.", "ωB97M-V single point, with a search for lower electronic states (82 atoms): 47 s on one H100.", "r²SCAN+rVV10 force constants by finite differences in the DFT code, 7 runs (80 to 82 atoms): 395 to 2,026 s each on 16 vCPUs (AMD EPYC, Intel Xeon, Intel Xeon 6975P-C).", "r²SCAN+rVV10 force constants by finite differences in the DFT code (2 atoms): 23 s on 8 vCPUs (AMD EPYC).", "HSE06-D3(BJ) single point, with a search for lower electronic states (82 atoms): 1,009 s on 16 vCPUs (Intel Xeon Platinum 8488C).", "ωB97M-V single point, with a search for lower electronic states (82 atoms): 3,228 s on 16 vCPUs (Intel Xeon).", "single points on a second search's paths with the learned potential PET-MAD and D3(BJ) (82 atoms): 26 s on 4 vCPUs (Intel Xeon).", "rev-vdW-DF2 single points on 3 structures in the DFT code, with a search for lower electronic states (82 atoms): 290 s on 16 vCPUs (Intel Xeon).", "RPBE single points on 3 structures in the DFT code, with a search for lower electronic states (82 atoms): 388 s on 16 vCPUs (Intel Xeon).", "HSE06-D3(BJ) single points on 3 structures in the DFT code, with a search for lower electronic states (82 atoms): 55 s on one H100.", "single points of a molecule or a capped cluster in HSE06-D3(BJ), ωB97M-V, r²SCAN+rVV10, in a triple-zeta basis, in the DFT code, 2 runs (2 to 23 atoms): 3 to 39 s each on 8 vCPUs (AMD EPYC).", "single points of a molecule or a capped cluster in HSE06-D3(BJ), ωB97M-V, r²SCAN+rVV10, in a triple-zeta basis, in the DFT code, 3 runs (25 atoms): 30 to 85 s each on 16 vCPUs (AMD EPYC, Intel Xeon).", "search for open lines to the bond with the learned potential PET-MAD and D3(BJ) (82 atoms): 414 s on 16 vCPUs (Intel Xeon).", "r²SCAN+rVV10 search for a direct attack in the DFT code, with the learned potential PET-MAD choosing the steps, 2 runs (82 atoms): 568 to 586 s each on 16 vCPUs (AMD EPYC, Intel Xeon).", "search for an intact product with the learned potential PET-MAD and D3(BJ) (82 atoms): 370 s on 16 vCPUs (AMD EPYC)."]}